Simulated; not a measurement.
{"formula": "Ag2InAlSe4", "space_group": "I-4", "property": "Bader charges", "method": {"name": "r²SCAN+rVV10, with Bader's analysis of the density", "program": "our DFT code", "known_error": "In our tests on over 100 crystals, our DFT code's and VASP's mean charges of an element differed by 0.01 e in the median, and by about 0.3 e at most, in perchlorates, where our DFT code's match a calculation with all the electrons."}, "notes": ["A Bader charge is not an oxidation state: in a salt it's usually smaller, and in an alloy it also counts how the atoms share the space.", "Our own script averages the atoms' charges, and gives any maximum of the density on a bond between two like atoms of a non-metal or metalloid to those atoms.", "The remaining notes are on the crystal's structure and ground state.", "r²SCAN+rVV10 puts Cu's and Ag's filled d levels too high, so such a compound's gap is typically 0.6 to 1.1 eV too narrow, and can close."], "values": {"mean_charges_e": {"Ag": 0.34, "In": 1.16, "Al": 2.22, "Se": -1.01}, "mean_basin_volumes_Å3": {"Ag": 23.5, "In": 20.8, "Al": 6.3, "Se": 33.3}}, "structure": {"cell": {"a": 6.049, "c": 11.323}, "sites": [["Ag", "2a", 0, 0, 0], ["Ag", "2c", 0, 0.5, 0.25], ["In", "2b", 0, 0, 0.5], ["Al", "2d", 0, 0.5, 0.75], ["Se", "8g", 0.2292, 0.2652, 0.632]], "relaxed_in": "r²SCAN+rVV10", "starting_structure": "a calculated one from the Materials Project"}, "ground_state": {"method": "r²SCAN+rVV10", "program": "our DFT code", "energy_above_hull_meV_per_atom": 1, "magnetic_order": "none"}, "run_times": {"this_property": ["Our DFT code, r²SCAN+rVV10 single point with Bader charges (8 atoms, 200 k-points): 18 s on 4 vCPUs (AMD EPYC)."]}}